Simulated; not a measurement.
{"formula": "TlGaMo2O8", "space_group": "P-3m1", "property": "effective masses", "method": {"name": "r²SCAN without spin–orbit coupling or phonons, as the bare bands' conductivity masses, averaged over each edge's carriers at 300 K", "program": "The DFT code and BoltzTraP2 26.3.1"}, "notes": ["A carrier's mass is the harmonic mean over directions.", "The distance to the next band is the least at one k-point, among the states within 0.1 eV of the edge.", "The remaining notes are on the crystal's structure and ground state.", "In a wide-gap oxide of Ti, V, Nb, Ta, Mo or W, the gap in r²SCAN is typically 0 to 15% below the measured edge of absorption, by our tests."], "caution": "Some of these results are doubtful; see the notes after them.", "structure": {"cell": {"a": 5.651, "c": 7.361}, "sites": [["Tl", "1a", 0, 0, 0], ["Ga", "1b", 0, 0, 0.5], ["Mo", "2d", "1/3", "2/3", 0.2677], ["O", "2d", "1/3", "2/3", 0.0338], ["O", "6i", 0.1606, 0.8394, 0.3426]], "relaxed_in": "r²SCAN", "starting_structure": "a calculated one from the Open Quantum Materials Database"}, "values": {"electron_mass_mₑ": 3.2, "electron_masses_by_direction_mₑ": {"in the ab plane": 2.5, "along c": 7.8}, "electron_density_of_states_mass_mₑ": 9.4, "effective_density_of_conduction_states_at_300_K_per_cm3": 7.2e+20, "conduction_bottom_at": "L", "distance_to_the_next_conduction_band_eV": 0.04, "hole_mass_mₑ": 2.8, "hole_masses_by_direction_mₑ": {"in the ab plane": 8.7, "along c": 1.2}, "hole_density_of_states_mass_mₑ": 5.7, "effective_density_of_valence_states_at_300_K_per_cm3": 3.4e+20, "valence_top_at": "A", "distance_to_the_next_valence_band_eV": 0.0}, "ground_state": {"method": "r²SCAN", "program": "dft", "energy_above_hull_meV_per_atom": 6, "magnetic_order": "none"}, "notes_on_the_results": {"on_the_method": {"known_error": "We have no test on bands as narrow as its electrons', whose masses depend strongly on the functional, and whose real carriers often hop as small polarons, while in our tests the holes' masses of nine semiconductors were 13% off HSE06's."}}, "run_times": {"this_property": ["r²SCAN single point with band energies, 2 runs (12 atoms, 48 k-points): 8 s (bands at 1 k-point) and 11 s (bands at 38 k-points) on 4 vCPUs (Intel Xeon).", "r²SCAN single point with band energies, 4 runs (12 atoms, 48 k-points): from 5 s (bands at 233 k-points) to 18 s (bands at 320 k-points) on 16 vCPUs, summing to 40 s.", "BoltzTraP2, band interpolation and Boltzmann transport (12 atoms, 11 bands, 497 irreducible k-points): 10 s on 4 vCPUs (AMD EPYC).", "Together these used 13 vCPU-minutes."]}}